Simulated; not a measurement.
{"material": "amorphous Al₅₈Hf₂₇Si₁₅ oxynitride with 50% N", "nominal_atomic_percent": {"Al": 24.49, "Hf": 11.4, "N": 28.89, "O": 28.89, "Si": 6.33}, "how_its_cells_were_made": "The learned potential PET-MAD-S 1.6 cooled 6 melts of about 98 atoms (starting temperature 4100 to 4400 K) at 89 to 97 K/ps, with its pressure corrected to DFT's, to 45% of their starting temperature, and then to 300 K in a few ps. VASP, in r²SCAN+rVV10 without spin, then relaxed each glass's atoms and volume at 0 K. Springs kept the hot anions from pairing. So fast a quench leaves more disorder than a real glass has, and the composition may really crystallise or unmix.", "cell": "Number 3 of 6. One cell's values scatter about the glass's.", "atoms_in_the_cell": {"Al": 24, "Hf": 11, "N": 28, "O": 28, "Si": 6}, "structure": {"method": "A learned potential's quench, last relaxed in r²SCAN+rVV10 by our DFT code.", "cubic_cell_side_angstrom": 10.39, "positions_angstrom": {"Al": [[6.6, 9.7, 0.08], [1.98, 4.14, 2.16], [2.63, 3.58, 8.4], [10.26, 0.48, 6.26], [4.61, 2.3, 3.06], [9.72, 2.96, 7.6], [3.27, 7.15, 2.02], [0.07, 3.58, 10.09], [5.83, 6.41, 6.17], [3.51, 5.95, 7.46], [8.01, 4.84, 6.26], [3.11, 4.04, 5.37], [7.21, 1.84, 6.37], [8.15, 4.88, 9.9], [3.66, 8.36, 4.38], [4.13, 9.97, 1.71], [0.48, 5.59, 7.48], [5.16, 3.83, 7.31], [1.27, 9.48, 0.83], [5.8, 5.81, 9.08], [8.68, 9.55, 2.26], [1.0, 6.64, 0.22], [7.14, 2.61, 9.38], [0.1, 3.57, 4.69]], "Hf": [[4.8, 0.93, 9.01], [3.17, 0.94, 6.09], [7.21, 4.41, 3.65], [4.92, 4.67, 1.18], [1.03, 8.67, 8.06], [6.0, 9.28, 6.7], [8.59, 8.27, 8.56], [6.43, 7.46, 3.46], [1.15, 0.18, 3.66], [9.16, 7.84, 5.41], [3.95, 7.96, 9.57]], "N": [[4.71, 9.73, 10.38], [6.14, 2.29, 7.86], [2.47, 7.23, 3.71], [5.26, 7.98, 5.2], [6.62, 1.25, 0.14], [3.0, 1.75, 9.6], [4.5, 5.1, 6.0], [1.1, 2.91, 1.05], [3.59, 2.99, 1.74], [1.72, 4.47, 4.09], [4.17, 4.62, 8.73], [0.64, 5.88, 2.01], [7.37, 6.12, 5.01], [8.76, 3.36, 9.07], [6.24, 3.03, 2.44], [4.31, 10.27, 7.38], [2.43, 0.38, 1.75], [7.65, 6.62, 9.66], [8.09, 6.34, 2.12], [0.9, 2.71, 8.53], [1.54, 0.36, 7.24], [10.1, 7.23, 7.25], [4.94, 6.55, 0.19], [9.8, 4.37, 6.44], [2.56, 7.42, 8.05], [2.34, 7.95, 0.62], [0.71, 1.73, 4.83], [9.2, 4.14, 3.46]], "O": [[10.3, 6.58, 4.49], [8.96, 1.66, 6.69], [0.06, 7.96, 9.79], [10.36, 9.51, 5.03], [5.17, 7.08, 7.85], [7.98, 0.73, 2.38], [8.11, 8.65, 3.69], [3.86, 2.45, 4.61], [5.29, 0.7, 2.5], [6.71, 5.09, 7.5], [6.83, 9.46, 8.71], [8.37, 8.93, 0.46], [2.05, 4.88, 7.03], [6.5, 8.31, 1.51], [9.55, 9.72, 7.56], [4.38, 8.48, 2.69], [2.9, 9.98, 4.58], [5.58, 5.65, 2.86], [3.09, 5.44, 1.61], [7.57, 7.95, 6.79], [7.19, 3.39, 5.45], [0.69, 5.28, 9.39], [0.04, 9.62, 2.14], [9.27, 4.5, 0.78], [0.98, 10.33, 9.69], [3.39, 2.78, 6.95], [6.49, 4.22, 10.15], [6.69, 0.36, 5.67]], "Si": [[6.68, 1.5, 1.83], [7.64, 7.32, 0.83], [9.45, 5.27, 2.21], [1.56, 1.16, 8.75], [2.49, 1.95, 0.93], [1.24, 6.14, 3.69]]}}, "density": {"method": "The volume that VASP's r²SCAN+rVV10 gave after the learned potential's quench.", "known_error": "It was 4% from the measured density (root mean square) in 45 oxide glasses and dense films.", "g_per_cm3": 5.36}, "thermal_conductivity": {"method": "Calculated by the harmonic theory of Allen and Feldman, in r²SCAN+rVV10 without spin, by our plane-wave PAW DFT code. That relaxed the cell's atoms again at its volume, to 0.003 eV/Å, and found its force constants by perturbation theory, at 500 eV and Γ. They were interpolated to 4×4×4 wavevectors, with the long-ranged forces of the Born charges. A mode's diffusivity sums its couplings to the others by the heat flux, and we gave that sum's delta function a Gaussian's standard deviation of 1.5 meV, which is four spacings of the lower half of the modes. The modes have Bose–Einstein statistics, and the structure is frozen at every temperature. Anharmonicity, the long free paths of sound waves, any electrons' heat and a film's interfaces are left out.", "known_error": "It usually reads low, and it failed its check on films. For about 55 bulk oxide glasses at room temperature, it gave a median 0.8 of the measured value, and 0.65 to 1.1 for eight in ten. About a quarter of those were measured as diffusivities, which we multiplied by our own heat capacities. For 19 oxide and nitride films the median was 0.8 too, but that range was 0.5 to 1.6, and it predicted the changes between one laboratory's films no better than assuming none. In–Zn and In–Ga–Zn oxides read 0.45 to 0.75, and no oxide of Hf or Zr could be checked. Other temperatures are nearly unchecked, and the cold values can be much lower still, as Si₃N₄'s was at 100 K.", "at_300_k_w_per_m_k": 0.926, "along_x_y_and_z_at_300_k_w_per_m_k": [0.981, 0.922, 0.874], "by_temperature_w_per_m_k": {"100 K": 0.358, "150 K": 0.553, "200 K": 0.712, "250 K": 0.834, "300 K": 0.926, "400 K": 1.05, "500 K": 1.12, "600 K": 1.16}}, "dielectric_response": {"method": "Perturbation theory in r²SCAN+rVV10 by our DFT code, on a shifted 2×2×2 mesh, with the ions' part from the harmonic modes at Γ. One soft mode can dominate that part in a cell.", "known_error": "These weren't themselves checked against measurements. In 356 oxide cells both constants were a median 2% above those of a method in VASP, whose static constant erred by about 25% against measured oxides. That one was 1.6 to 1.8 times too high for five of nine films with much La or Zr, and only 0.4 to 0.6 of the four highest measured constants, those of Nb₂O₅, SrTa₂O₆, LaLuO₃ and a bismuth borate.", "electronic_dielectric_constant": 4.18, "static_dielectric_constant": 13.5, "mean_born_charges_e": {"Al": 2.81, "Hf": 4.49, "N": -2.59, "O": -2.27, "Si": 3.16}}, "run_times": ["r²SCAN+rVV10 relaxation, perturbation theory with a field and Allen–Feldman sums in our DFT code (97 atoms): 408 s on 16 vCPUs (AMD EPYC)."]}